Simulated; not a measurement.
{"formula": "Na3SbSe4", "space_group": "I-43m", "property": "second-order optical susceptibility", "method": {"name": "r²SCAN perturbation theory to third order, for the electrons at low frequency with the ions held, on the structure from r²SCAN+rVV10", "program": "The DFT code, with our own scripts for the figures over directions", "known_error": "In our tests on CdTe, ZnGeP₂, GaAs and ZnO, whose gaps in r²SCAN are under 1.5 eV, the largest entries were 1.2, 1.2, 1.35 and 3.2 times those measured with infrared light (ZnO's by Zu et al., arXiv:2304.14532), and a smaller entry was far rougher."}, "notes": ["The response has local fields but no excitons, and keeps r²SCAN's own gap, which is about 1.4 eV on its k-mesh, though a mesh can miss the band edges.", "d is half of χ⁽²⁾, in Voigt's notation with x, y and z along a, b and c. Symmetry, and Kleinman's at low frequency, gives the entries that aren't listed, and all change sign in the inverted crystal.", "A powder's d is Kurtz and Perry's root mean square over orientations, which ignores phase matching. The largest d is a size, without its sign.", "A direction in square brackets is a lattice vector's.", "The values leave out spin–orbit coupling.", "The remaining notes are on the crystal's structure and ground state.", "The gap in r²SCAN+rVV10 is typically 20 to 30% too narrow, by our tests."], "values": {"powder_d_pm_per_V": 28.0, "largest_d_with_pump_and_harmonic_polarised_alike_pm_per_V": 38.3, "light_polarised_for_that_d": "along [111]", "d_pm_per_V": {"d14": 33.2}, "refractive_index": 2.334, "miller_ratio_pm_per_V": 0.318}, "structure": {"cell": {"a": 7.425}, "sites": [["Na", "6b", 0, 0.5, 0.5], ["Sb", "2a", 0, 0, 0], ["Se", "8c", 0.1936, 0.1936, 0.1936]], "relaxed_in": "r²SCAN+rVV10", "starting_structure": "a measured one from the Crystallography Open Database"}, "ground_state": {"method": "r²SCAN+rVV10", "program": "dft", "energy_above_hull_meV_per_atom": 0, "magnetic_order": "none"}, "notes_on_the_results": {"notes": ["Miller's ratio is the powder's d over the cube of the mean linear susceptibility. The run bounds its own numerical error at 0.03 pm/V in an entry of d."]}, "run_times": {"this_property": ["r²SCAN DFPT Raman tensors and χ⁽²⁾ with their ground state (8 atoms, 4×4×4 k-mesh, further k-points of its own for the field's response): 65 s on 16 vCPUs (AMD EPYC)."]}}